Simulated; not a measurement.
{"formula": "Nb2O5", "space_group": "C2", "property": "Bader charges", "method": {"name": "r²SCAN, with Bader's analysis of the density", "program": "our DFT code", "known_error": "In our tests on over 100 crystals, our DFT code's and VASP's mean charges of an element differed by 0.01 e in the median, and by about 0.3 e at most, in perchlorates, where our DFT code's match a calculation with all the electrons."}, "notes": ["Sites are numbered by element in the order of the structure's list, and are given only where an element's atoms differ by 0.05 e or more.", "A Bader charge is not an oxidation state: in a salt it's usually smaller, and in an alloy it also counts how the atoms share the space.", "Our own script averages the atoms' charges, and gives any maximum of the density on a bond between two like atoms of a non-metal or metalloid to those atoms.", "The remaining notes are on the crystal's structure and ground state.", "The gap in r²SCAN is typically 20 to 30% too narrow, by our tests."], "caution": "The crystal's structure or ground state is in some doubt; see the notes after the results.", "structure": {"cell": {"a": 6.09, "b": 5.152, "c": 5.763, "beta": 118.44}, "sites": [["Nb", "4c", 0.1907, 0, 0.7944], ["O", "2a", 0, 0.242, 0], ["O", "4c", 0.0766, 0.6739, 0.853], ["O", "4c", 0.1758, 0.0225, 0.4634]], "relaxed_in": "r²SCAN", "starting_structure": "a calculated one from the Materials Project"}, "values": {"mean_charges_e": {"Nb": 2.78, "O": -1.11}, "charges_of_unlike_sites_e": {"O1": -1.2, "O2": -1.12, "O3": -1.06}, "mean_basin_volumes_Å3": {"Nb": 9.9, "O": 11.9}}, "ground_state": {"method": "r²SCAN", "program": "our DFT code", "energy_above_hull_meV_per_atom": 354, "magnetic_order": "none"}, "notes_on_the_results": {"notes": ["The remaining notes are on the crystal's structure and ground state.", "The crystal lies 354 meV per atom above another structure of this formula, a measured one (COD 1528678) in space group C2/c."]}, "run_times": {"this_property": ["Our DFT code, r²SCAN single point with Bader charges (7 atoms, 490 k-points): 22 s on 4 vCPUs (AMD EPYC)."]}}